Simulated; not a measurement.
{"formula": "Ce3CrN6", "space_group": "Cmc2_1", "property": "Bader charges", "method": {"name": "r²SCAN, with Bader's analysis of the density", "program": "our DFT code", "known_error": "In our tests on over 100 crystals, our DFT code's and VASP's mean charges of an element differed by 0.01 e in the median, and by about 0.3 e at most, in perchlorates, where our DFT code's match a calculation with all the electrons."}, "notes": ["Sites are numbered by element in the order of the structure's list, and are given only where an element's atoms differ by 0.05 e or more.", "A Bader charge is not an oxidation state: in a salt it's usually smaller, and in an alloy it also counts how the atoms share the space.", "Our own script averages the atoms' charges, and gives any maximum of the density on a bond between two like atoms of a non-metal or metalloid to those atoms.", "The remaining notes are on the crystal's structure and ground state.", "The gap in r²SCAN is typically 20 to 30% too narrow, by our tests."], "values": {"mean_charges_e": {"Ce": 2.12, "Cr": 1.78, "N": -1.36}, "charges_of_unlike_sites_e": {"N1": -1.39, "N2": -1.29, "N3": -1.31, "N4": -1.42}, "mean_basin_volumes_Å3": {"Ce": 16.6, "Cr": 8.0, "N": 14.3}}, "structure": {"cell": {"a": 9.1, "b": 11.562, "c": 5.462}, "sites": [["Ce", "4a", 0, 0.1046, 0], ["Ce", "8b", 0.1992, 0.3942, 0.0241], ["Cr", "4a", 0, 0.3047, 0.5791], ["N", "4a", 0, 0.2914, 0.2591], ["N", "4a", 0, 0.4427, 0.6923], ["N", "8b", 0.1469, 0.2416, 0.7279], ["N", "8b", 0.1599, 0.0083, 0.269]], "relaxed_in": "r²SCAN", "starting_structure": "a calculated one from the Alexandria database"}, "ground_state": {"method": "r²SCAN", "program": "our DFT code", "energy_above_hull_meV_per_atom": 0, "magnetic_order": "none"}, "run_times": {"this_property": ["Our DFT code, r²SCAN single point with Bader charges (20 atoms, 128 k-points): 3.2 min on 4 vCPUs (Intel Xeon)."]}}